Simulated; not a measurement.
{"film": "amorphous In–Ga–Zn oxide (In:Ga:Zn = 4:2:3)", "defect": "one H in an oxygen vacancy", "method": "Plane-wave PAW DFT in VASP 6.6.1, with the potentials In_d, Ga_d_GW, Zn, O and H, at 450 eV, in a periodic amorphous cell of about 72 metal atoms, made self-consistent at the one k-point (¼, ¼, ¼). Each run begins with a rough one in PBEsol, which in a charged cell gives a BRMIX warning, as it starts from neutral atoms. Every run is a single point at a structure that r²SCAN relaxed in our DFT code, in a cell that a learned potential had quenched. A defect's structure is a minimum from a search about one site. It needn't be the lowest there, nor its charge the stable one. The cell has one defect for about 100 O, and a uniform background cancels any charge. Its O are matched to the perfect film's by the least movement, which also names any vacant site, and a distance from the defect is from the nearest of that site and its H. r²SCAN and LAK are meta-GGAs, and HSE06 is a screened hybrid. A shift is a core electron's binding energy, as XPS sees it, less its element's mean in the perfect cell. An initial-state shift has no hole, and is that of the depth of r²SCAN's 1s level, for the metals too. A shift with the hole comes from the cost in total energy of taking an electron from one atom's O 1s, In 3d, Ga 2p or Zn 2p shell and out of the cell, while the valence electrons relax, without spin, and the atoms and the other core electrons are held. That cost less the 1s level's depth is set against its mean over eight O, or two atoms of that metal, drawn at random from the perfect cell, and the difference is added to the initial-state shift. A defect's cell is aligned with the perfect one on the levels of the half of the atoms that lie furthest from the defect. The atoms described are any hydroxyl's O, the nearest metal to any H on metal and, where electrons are trapped, the nearby metal or pair of metals whose spheres gain most s electrons in r²SCAN. Beside an H, those must also match the metals that hold the electrons in our DFT code. If that leaves no O or no metal, the most changed one is added, which is that within 4 Å whose 1s level the defect moves most, up or down. In, Ga and Zn count as bonded to O within 2.65, 2.35 and 2.5 Å, and to H within 2.45, 2.2 and 2.25, and H to O within 1.3.", "film's_making": "The film is modelled by 6 cubic, periodic and stoichiometric cells of 168 atoms, with no surface and no hydrogen of their own. A learned potential cooled each from a melt, at 10 K/ps from 1,900 to 700 K, at no pressure. 2 more of this film's cells were dropped for beginning to crystallise. r²SCAN relaxed the cells to zero pressure, though a cube keeps a shear stress of about 1 GPa, and aged them: it put a vacancy (neutral, and +2) or a proton at each O, or a hydride beside each metal atom, relaxed, undid that and relaxed again, and kept any form that was over 0.04 eV lower with no O–O or metal–metal bond. A wider search can still find lower ones. A sputtered or ALD film isn't made so, and its structure may differ.", "known_errors": "An initial-state shift can have the wrong sign beside a defect: in our first 450 or so defects, r²SCAN's hole added 0.4 to 1.0 eV at a hydroxyl, and took 0.3 to 1.0 eV from a metal with trapped electrons, 0.2 ± 0.1 from a hydride's metal and 0.1 ± 0.2 from an O beside a vacancy. Beside a charged defect that was alone, with no free carriers, the shifts would be roughly 0.2 eV higher for each positive charge and lower for each negative one, which can be 100% of them, and that isn't added. The few drawn atoms leave the zero of the shifts with a hole unsure by about 0.04 eV, or 8% of a shift of 0.5 eV. In five defects' cells, a cutoff of 600 eV or four k-points moved r²SCAN's shifts by at most 0.01 eV, or 2% of their mean size. Between gases, such shifts were within about 5% of those of PySCF with all electrons, though each metal had only two or three gases. No larger cell was tried, and no second code has repeated a film.", "lab_check": "Against hydroxyls' measured O 1s shifts in eight crystalline hydroxides and oxyhydroxides, r²SCAN's were 14% (0.16 eV) off on average, mostly too small, which passes our bar of 25%. LAK's and HSE06's were 12% off. In amorphous InGaZnO₄, ZnGa₂O₄ and ZnAl₂O₄, seven separations of O 1s from a metal's line, less the same in that metal's own oxide, were 92% (0.23 eV) off in r²SCAN, which misses that bar, though the sources themselves scatter by 0.1 to 0.3 eV. The shifts of metal–metal bonds in GaSe and InSe had the right sign and were 33% too small, but are too few for a test. No shift at a vacancy or a hydride was checked.", "series": "XPS shifts: single H atoms in oxygen vacancies in amorphous In–Ga–Zn oxide (In:Ga:Zn = 4:2:3)", "cell": {"name": "cell 2, site 73", "atoms_with_no_defect": "In32 Ga16 Zn24 O96", "side_Å": 12.93, "film's_density_g/cm³": 6.04}, "charge": "−1", "hydrogen_is": "H on metal", "metals_about_the_vacant_site_in_the_perfect_film": "In2Zn2", "atoms_within_4_Å_of_the_defect_or_described_below,_by_their_numbers_in_this_cell,_xyz_in_Å": "the vacant site: -0.28 0.21 0.54; H 167: 0.00 0.00 0.00; In 6: 1.59 -0.66 0.63; In 21: -0.01 1.34 -1.51; Zn 65: -0.48 0.81 2.67; Zn 64: -2.08 -1.20 0.57; O 144: 1.30 -0.25 2.65; O 165: 1.57 0.06 -2.20; O 72: -1.15 -1.93 -1.53; O 92: -1.87 -0.74 2.53; O 83: -2.93 0.44 -0.01; In 5: -2.18 2.19 0.94; O 85: 1.37 2.60 -0.04; O 111: 1.53 -2.67 0.09; O 105: -1.66 2.66 -1.08; Ga 36: 0.12 -3.15 -1.01; O 89: 3.34 0.14 0.02; O 84: -1.34 0.73 -2.97; O 87: -0.95 -3.22 0.80; Ga 38: -1.44 -1.06 -3.17; Ga 32: 3.26 0.59 -1.76", "about_this_form": ["A wider search in r²SCAN has since found a lower form at this site and charge.", "In r²SCAN this form's highest filled level lies over the conduction edge or within 0.3 eV of it, so in a larger cell the band may take its electrons.", "Its H is bonded as at charge +1, and metals nearby trap the two further electrons. Except in Ga-rich films with no In, such forms nearly always lie over their site's form at +1 in HSE06, even with the Fermi level at the conduction edge."], "atoms": [{"line": "O 1s of atom 83", "is": "the most changed O within 4 Å", "neighbours_(and_how_many_O_each_metal_has)": "Zn at 1.94 Å (5 O), In at 2.08 Å (6 O), In at 2.13 Å (4 O)", "from_the_defect_Å": 2.72, "in_the_perfect_film": "Zn at 1.99 Å (5 O), In at 2.03 Å (4 O), In at 2.04 Å (4 O)", "moved_from_there_Å": 0.41, "initial-state_shift_in_r²SCAN_eV": -0.78, "of_which_the_change_from_the_perfect_film_eV": -0.45, "shift_with_the_hole_eV": {"r²SCAN": -1.16, "LAK": -1.21, "HSE06": -1.28}}, {"line": "In 3d of atom 6", "is": "the nearest metal to an H on metal", "neighbours": "O at 2.01, 2.08 and 2.08 Å; H at 1.83 Å; nearest metal Ga at 3.17 Å", "from_the_defect_Å": 1.83, "in_the_perfect_film": "O at 2.02, 2.07, 2.10, 2.12 and 2.61 Å; nearest metal Zn at 3.04 Å", "moved_from_there_Å": 0.05, "initial-state_shift_in_r²SCAN_eV": 0.74, "of_which_the_change_from_the_perfect_film_eV": 0.43, "shift_with_the_hole_eV": {"r²SCAN": 0.53, "LAK": 0.51, "HSE06": 0.56}}, {"line": "In 3d of atom 5", "is": "a metal with a share of the trapped electrons", "neighbours": "O at 2.13, 2.15, 2.16 and 2.37 Å; nearest metal Zn at 2.78 Å", "from_the_defect_Å": 2.76, "in_the_perfect_film": "O at 1.98, 2.03, 2.08 and 2.12 Å; nearest metal In at 3.16 Å", "moved_from_there_Å": 0.72, "s_electrons_gained_in_r²SCAN": 0.08, "initial-state_shift_in_r²SCAN_eV": -0.27, "of_which_the_change_from_the_perfect_film_eV": 0.01, "shift_with_the_hole_eV": {"r²SCAN": -0.99, "LAK": -1.05, "HSE06": -1.13}}, {"line": "Zn 2p of atom 65", "is": "a metal with a share of the trapped electrons", "neighbours": "O at 1.94, 2.07 and 2.08 Å; nearest metal In at 2.78 Å", "from_the_defect_Å": 2.22, "in_the_perfect_film": "O at 1.91, 1.98, 1.98 and 2.13 Å; nearest metal In at 3.04 Å", "moved_from_there_Å": 0.47, "s_electrons_gained_in_r²SCAN": 0.06, "initial-state_shift_in_r²SCAN_eV": 0.52, "of_which_the_change_from_the_perfect_film_eV": 0.22, "shift_with_the_hole_eV": {"r²SCAN": -0.31, "LAK": -0.39, "HSE06": -0.43}}], "other_atoms_within_4_Å": {"columns": "the atom (and its neighbours), its distance from the defect in Å, its initial-state shift in r²SCAN, and the change in that from the perfect film, in eV", "rows": ["In 21 (5 O and 1 H, was 6 O) 2.02 0.48 0.34", "Zn 64 (5 O) 2.29 0.07 0.29", "O 144 (In2Zn2) 2.67 0.55 0.29", "O 165 (InGaZn, was In2GaZn) 2.70 0.30 -0.12", "O 72 (Ga2Zn2) 2.71 0.25 0.06", "O 92 (GaZn3) 2.72 0.27 0.14", "O 85 (InGa2) 2.94 0.36 -0.01", "O 111 (In3Ga) 3.08 0.43 0.07", "O 105 (In2Zn2) 3.24 0.02 0.08", "Ga 36 (5 O) 3.31 0.22 0.20", "O 89 (InGaZn) 3.34 0.16 0.13", "O 84 (InGaZn) 3.34 -0.35 0.04", "O 87 (In2GaZn, was In2Ga) 3.46 -0.07 0.33", "Ga 38 (4 O) 3.63 -0.28 0.07", "Ga 32 (4 O) 3.75 -0.16 -0.06"]}, "initial-state_shifts_in_r²SCAN_of_the_cell's_95_O": {"mean_change_from_the_perfect_film_of_the_11_within_4_Å_eV": 0.05, "greatest_eV": {"here": 0.92, "at_the_same_sites_in_the_perfect_film": 0.83}, "number_over_+0.8_eV": {"here": 2, "at_the_same_sites_in_the_perfect_film": 1}}, "rough_addition_to_the_shifts_beside_the_defect_if_it_were_alone,_with_no_background_or_free_carriers,_as_a_point_charge_in_the_film's_calculated_static_permittivity_eV": -0.2, "mean_seconds_for_one_hole_on_16_vCPUs,_with_the_last_two_starting_from_r²SCAN's_orbitals": {"the start in PBEsol": 317, "r²SCAN": 496, "LAK": 612, "HSE06": 3036}, "run_times": ["r²SCAN ground state, with core levels and field gradients, in VASP, 2 runs (168 atoms): 508 to 957 s each on 16 vCPUs (AMD EPYC, Intel Xeon).", "single points with a core hole in r²SCAN, then LAK, then HSE06, in VASP, 4 runs (168 atoms): 3,858 to 5,033 s each on 16 vCPUs (AMD EPYC, Intel Xeon).", "LAK ground state, with core levels and field gradients, in VASP (168 atoms): 465 s on 16 vCPUs (AMD EPYC).", "HSE06 ground state, with core levels and field gradients, in VASP (168 atoms): 2,321 s on 16 vCPUs (AMD EPYC)."]}